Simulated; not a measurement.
{"formula": "Mg2TiSn", "space_group": "P4/mmm", "property": "orbital make-up of the electronic states", "method": {"name": "r²SCAN, with Löwdin's projections of the states", "program": "our DFT code", "known_error": "In our tests on 61 crystals, our DFT code and VASP agreed within 0.05 eV on a centre and 1 point on a share nine times in ten, but another choice of orbitals often changes a share by 10 to 60% of itself, and typically moves a centre by 0.1 eV, or by 0.3 for an early metal's d and 0.7 for a metal's p."}, "notes": ["Our DFT code projects the states on free atoms' orbitals, made orthogonal by Löwdin's method, and our own script averages over energy, so counts and shares are approximate.", "A shell's centre is the mean energy of the middle 80% of its filled states, over all its element's atoms, and its marks are the means around their 10% and 90% points. Its count includes its share of the bonds, so a formally empty shell has one too.", "Energies are from the Fermi level, and states are counted down to −17 eV. A shell may have gaps between its marks, so its centre is a mean and needn't be a level. Weight in a distant band can pull a mark far out, and the centre too.", "Densities of states are of both spins, and are converged to about 5%, except beside narrow peaks and in dips. Those at the Fermi level are averaged over about 0.1 eV, so beside a steep edge they take in its tail.", "The rest of the states lies in shells that aren't named, such as most elements' outer s, or in no orbital, as between the atoms. Most metals' empty p shells aren't projected on, so their neighbours' counts and shares take in part of that weight.", "These states are calculated without spin–orbit coupling, which would split Sn 5p.", "The remaining notes are on the crystal's structure and ground state.", "r²SCAN can give a metal moments that are too large, or that the real one lacks, and can choose the wrong order."], "caution": "The crystal's structure or ground state is in some doubt; see the notes after the results.", "structure": {"cell": {"a": 4.256, "c": 4.436}, "sites": [["Mg", "2e", 0, 0.5, 0.5], ["Ti", "1a", 0, 0, 0], ["Sn", "1c", 0.5, 0.5, 0]], "relaxed_in": "r²SCAN", "starting_structure": "a calculated one from the Alexandria database"}, "values": {"filled_shells": {"Ti 3d": {"electrons_per_atom": 3.2, "centre_eV": -1.4, "lower_mark_eV": -3.5, "upper_mark_eV": -0.4}, "Sn 5s": {"electrons_per_atom": 1.6, "centre_eV": -8.0, "lower_mark_eV": -9.3, "upper_mark_eV": -4.1}, "Sn 5p": {"electrons_per_atom": 3.9, "centre_eV": -3.02, "lower_mark_eV": -5.2, "upper_mark_eV": -1.1}}, "states_at_the_fermi_level_per_eV_per_atom": 0.27, "mean_states_per_eV_per_atom_in_ranges_from_the_fermi_level": {"−1.5 to 0 eV": 0.51, "−0.3 to 0 eV": 0.32, "0 to 0.3 eV": 0.22, "0 to 1.5 eV": 0.7}, "shares_at_the_fermi_level_percent": {"Ti 3d": 62, "Sn 5p": 23, "Sn 5s": 1, "the rest": 14}, "states_at_the_fermi_level_per_eV_per_atom_of_its_element": {"Ti 3d": 0.67, "Sn 5s": 0.007, "Sn 5p": 0.25}}, "ground_state": {"method": "r²SCAN", "program": "our DFT code", "energy_above_hull_meV_per_atom": 41, "magnetic_order": "antiferromagnetic"}, "notes_on_the_results": {"notes": ["Within 1.5 eV of the Fermi level the density of states, per eV and atom and averaged over about 0.1 eV, is highest (1.35) at +1.40 eV. Within 1.5 eV of the Fermi level it is lowest (0.21) at +0.15 eV.", "The remaining notes are on the crystal's structure and ground state.", "In its magnetic order, a distortion strains the crystal by up to 0.6%, which is averaged out in the structure that is given."]}, "run_times": {"this_property": ["Our DFT code, r²SCAN single point with density of states (8 atoms, 324 k-points, 1,936-point k-mesh for the density of states, spin-polarised): 38 s on 16 vCPUs (AMD EPYC)."]}}